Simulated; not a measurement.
{"formula": "La3SbS6", "space_group": "Cmc2_1", "property": "orbital make-up of the electronic states", "method": {"name": "r²SCAN+rVV10, with Löwdin's projections of the states", "program": "our DFT code", "known_error": "In our tests on 61 crystals, our DFT code and VASP agreed within 0.05 eV on a centre and 1 point on a share nine times in ten, but another choice of orbitals often changes a share by 10 to 60% of itself, and typically moves a centre by 0.1 eV, or by 0.3 for an early metal's d and 0.7 for a metal's p."}, "notes": ["Our DFT code projects the states on free atoms' orbitals, made orthogonal by Löwdin's method, and our own script averages over energy, so counts and shares are approximate.", "A shell's centre is the mean energy of the middle 80% of its filled states, over all its element's atoms, and its marks are the means around their 10% and 90% points. Its count includes its share of the bonds, so a formally empty shell has one too.", "Energies are from the valence-band top, and states are counted down to −12 eV, or −17 for La 5d, Sb 5s, Sb 5p and S 3p. A shell may have gaps between its marks, so its centre is a mean and needn't be a level. Weight in a distant band can pull a mark far out, and the centre too.", "The shares of the highest filled and the lowest empty state are means over any states that are degenerate with them. Those within 0.3 eV can differ, since a flatter band nearby can outweigh that state.", "The rest of the states lies in shells that aren't named, such as most elements' outer s, or in no orbital, as between the atoms. Most metals' empty p shells aren't projected on, so their neighbours' counts and shares take in part of that weight.", "The d shell of La is wide enough to take in part of the neighbours' states, so its weight in the filled states can be too high.", "The f shell of La is empty in the free atom, so its count is mixed in from other states, and its weight in the filled states depends much on the projection.", "r²SCAN puts the empty f levels of La too low, so their share of the lowest empty states can be too high.", "These states are calculated without spin–orbit coupling, which would split Sb 5p.", "The remaining notes are on the crystal's structure and ground state.", "The gap in r²SCAN+rVV10 is typically 20 to 30% too narrow, by our tests."], "values": {"filled_shells": {"La 5d": {"electrons_per_atom": 1.7, "centre_eV": null, "lower_mark_eV": null, "upper_mark_eV": -1.3}, "La 4f": {"electrons_per_atom": 0.2, "centre_eV": -1.56, "lower_mark_eV": -4.1, "upper_mark_eV": -0.6}, "Sb 5s": {"electrons_per_atom": 1.9, "centre_eV": -8.21, "lower_mark_eV": -13.3, "upper_mark_eV": -0.5}, "Sb 5p": {"electrons_per_atom": 2.3, "centre_eV": null, "lower_mark_eV": null, "upper_mark_eV": -2.0}, "S 3p": {"electrons_per_atom": 4.7, "centre_eV": -2.2, "lower_mark_eV": -4.2, "upper_mark_eV": -0.9}}, "shares_within_0.3_eV_of_the_valence_band_top_percent": {"S 3p": 66, "Sb 5s": 17, "La 5d": 7, "Sb 5p": 4, "La 4f": 3, "the rest": 3}, "shares_within_0.3_eV_of_the_conduction_band_bottom_percent": {"Sb 5p": 33, "La 5d": 32, "S 3p": 18, "La 4f": 7, "the rest": 10}, "shares_of_the_highest_filled_state_percent": {"S 3p": 65, "Sb 5s": 18, "La 5d": 6, "Sb 5p": 4, "La 4f": 3, "the rest": 3}, "shares_of_the_lowest_empty_state_percent": {"La 5d": 33, "Sb 5p": 32, "S 3p": 20, "La 4f": 5, "the rest": 10}}, "structure": {"cell": {"a": 11.065, "b": 13.846, "c": 7.078}, "sites": [["La", "4a", 0, 0.0998, 0], ["La", "8b", 0.186, 0.3979, 0.0814], ["Sb", "4a", 0, 0.326, 0.6091], ["S", "4a", 0, 0.2699, 0.2306], ["S", "4a", 0, 0.4849, 0.8358], ["S", "8b", 0.162, 0.2412, 0.7846], ["S", "8b", 0.1638, 0.024, 0.2892]], "relaxed_in": "r²SCAN+rVV10", "starting_structure": "a calculated one from the Alexandria database"}, "ground_state": {"method": "r²SCAN+rVV10", "program": "our DFT code", "energy_above_hull_meV_per_atom": 49, "magnetic_order": "none"}, "notes_on_the_results": {"notes": ["Part of La 5d lies far down, among the s bands, which pull its lower mark down to −11.8 eV, and can pull its centre too, which comes out at −3.54 eV, so neither is given as a value.", "Part of Sb 5p lies far down, among the s bands, which pull its lower mark down to −12.1 eV, and can pull its centre too, which comes out at −4.59 eV, so neither is given as a value."]}, "run_times": {"this_property": ["Our DFT code, r²SCAN+rVV10 single point with density of states (20 atoms, 36 k-points, 392-point k-mesh for the density of states): 1.9 min on 16 vCPUs (AMD EPYC)."]}}